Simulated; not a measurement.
{"formula": "LaIr2", "space_group": "Fd-3m", "property": "relaxed structure and ground state", "method": {"name": "BEEF-vdW", "program": "VASP 6.6.1", "in_general": "The crystal is relaxed with density functional theory in VASP, a plane-wave PAW code, using BEEF-vdW, a nonlocal van der Waals functional that was trained on molecules, solids and surfaces, with spin. DFT starts from a learned potential's guess (PET-MAD or PET-OMat) where that lies near the starting structure, and from the starting structure too where the guess goes far. A few collinear magnetic orders are tried wherever a moment survives, and the relaxation keeps the starting symmetry unless such an order lowers it. All this is at 0 K, for perfectly ordered crystals, without zero-point energy, spin–orbit coupling or a Hubbard U. VASP gives the energies, forces and stresses, and our own optimiser moves the atoms and the cell, with the stress corrected for the finite cutoff."}, "values": {"volume_Å3_per_atom": 19.54, "density_g_per_cm3": 14.83, "formation_energy_eV_per_atom": -0.74, "band_gap_eV": 0.0, "magnetic_order": "none"}, "structure": {"origin_choice": 2, "cell": {"a": 7.769}, "sites": [["La", "8a", 0.125, 0.125, 0.125], ["Ir", "16d", 0.5, 0.5, 0.5]], "relaxed_in": "BEEF-vdW", "starting_structure": "a measured one from the Crystallography Open Database", "before_relaxation": {"space_group": "Fd-3m", "origin_choice": 2, "cell": {"a": 7.686}, "sites": [["La", "8a", 0.125, 0.125, 0.125], ["Ir", "16d", 0.5, 0.5, 0.5]]}}, "measured": ["Measured at an unlisted temperature: a = 7.686 Å (Compton and Matthias, Acta Crystallographica 12, 651, 1959; COD 2310884). The relaxed volume is 3.3% larger."], "notes_on_the_results": {"notes": ["Relaxed LaIr₂: space group Fd-3m, 6 atoms in the primitive cell, 19.54 Å³ per atom, 14.83 g/cm³", "Neighbours: La has 12 Ir at 3.22 Å and 4 La at 3.36 Å. Ir has 6 Ir at 2.75 Å and 6 La at 3.22 Å [icosahedron].", "Formation energy: −0.740 eV per atom, from double hcp La (space group P6_3/mmc) and fcc Ir (space group Fm-3m).", "Magnetism: no moments. No lower state came from starting with parallel spins.", "Band gap (BEEF-vdW): none, so it is a metal. The density of states at the Fermi level, averaged over about 0.1 eV, is 0.38 per eV per atom."]}, "run_times": {"this_calculation": ["VASP, BEEF-vdW single point, 4 runs (6 atoms): from 43 s (6×6×6 k-mesh, light settings) to 1.9 min (6×6×6 k-mesh, spin-polarised, light settings) on 16 vCPUs (AMD EPYC), summing to 5.2 min.", "The learned potential PET-OMat, finite-difference Hessian to precondition DFT's relaxation (6 atoms): 7 s on 4 vCPUs (AMD EPYC).", "VASP, BEEF-vdW relaxation (6 atoms, 6×6×6 k-mesh, 3 steps): 1.9 min on 16 vCPUs (AMD EPYC).", "VASP, BEEF-vdW single point with band energies (6 atoms, 7×7×7 k-mesh, bands at 45 k-points): 1.8 min on 16 vCPUs (AMD EPYC).", "Together these used 2.4 vCPU-hours."]}}